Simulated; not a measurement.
{"formula": "CsRb2CeF6", "space_group": "P2_1/c", "property": "Bader charges", "method": {"name": "r²SCAN+U (U = 1 eV on Ce), with Bader's analysis of the density", "program": "our DFT code", "known_error": "In our tests on over 100 crystals, our DFT code's and VASP's mean charges of an element differed by 0.01 e in the median, and by about 0.3 e at most, in perchlorates, where our DFT code's match a calculation with all the electrons."}, "notes": ["A Bader charge is not an oxidation state: in a salt it's usually smaller, and in an alloy it also counts how the atoms share the space.", "Our own script averages the atoms' charges, and gives any maximum of the density on a bond between two like atoms of a non-metal or metalloid to those atoms.", "The remaining notes are on the crystal's structure and ground state.", "In our tests on UO₂, CeO₂ and CeF₃, the gap in r²SCAN+U was about 1 to 3 eV too narrow (against the measured gaps in Chen and Kaltsoyannis, J. Phys. Chem. C 126, 11426, 2022; Lukens et al., Chemical Science, 2023; and Itoh et al., Journal of Luminescence, 2009).", "r²SCAN+U can choose the wrong magnetic order, or give one to a crystal that really has none."], "caution": "The crystal's structure or ground state is in some doubt; see the notes after the results.", "structure": {"cell": {"a": 6.777, "b": 7.178, "c": 11.56, "beta": 123.78}, "sites": [["Cs", "2a", 0, 0, 0], ["Rb", "4e", 0.2169, 0.0428, 0.7297], ["Ce", "2d", 0.5, 0, 0.5], ["F", "4e", 0.1792, 0.1564, 0.4697], ["F", "4e", 0.2412, 0.7498, 0.3988], ["F", "4e", 0.4126, 0.0989, 0.2865]], "relaxed_in": "r²SCAN+U (U = 1 eV on Ce)", "starting_structure": "a calculated one from the Alexandria database"}, "values": {"mean_charges_e": {"Cs": 0.92, "Rb": 0.91, "Ce": 2.29, "F": -0.84}, "mean_basin_volumes_Å3": {"Cs": 37.3, "Rb": 27.6, "Ce": 18.7, "F": 19.3}}, "ground_state": {"method": "r²SCAN+U", "program": "our DFT code", "energy_above_hull_meV_per_atom": 30, "magnetic_order": "ferromagnetic", "kind_of_order_is_decided_in_this_method": false}, "notes_on_the_results": {"notes": ["The basins leave out 3% of the cell, where the density is under 0.001 electrons per bohr³.", "The remaining notes are on the crystal's structure and ground state.", "The magnetic order is undecided, since the lowest states are too close to rank with confidence."]}, "run_times": {"this_property": ["Our DFT code, r²SCAN+U single point with Bader charges (20 atoms, 96 k-points, spin-polarised): 32 s on 16 vCPUs (AMD EPYC)."]}}